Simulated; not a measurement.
{"formula": "Er2Ni12P7", "space_group": "P-6", "property": "relaxed structure and formation energy", "method": {"name": "r²SCAN", "program": "our DFT code", "known_error": "On compounds of trivalent lanthanides with 4f in the core in our tests, it missed measured volumes by 1.5% and five formation enthalpies by 0.1 eV per atom on average. Its competing phases and elements may have used any of our builds. Put on one zero, their energies agreed within 0.13 meV per atom in nine of ten, but about one magnetic run in fifty ended in another state."}, "notes": ["A learned potential took the relaxation's first steps, and DFT finished it. No distortion of lower symmetry was looked for, except any that an order of spins or orbitals brings, so the crystal may be unstable against one.", "The hull is built from a list of measured and predicted phases of these elements, in the same method. Most of those were relaxed by a learned potential and then loosely by DFT, which in a few left the potential's cell as it was.", "The states at the Fermi level are averaged over about 0.1 eV.", "A label such as Er1 counts that element's sites, in the structure's order.", "Our list of phases has no other structure of this formula, so none was compared.", "Er is calculated as trivalent, with its 4f electrons held in the core, so their moment and levels are left out. Its PAW file is pslibrary's, regenerated with an added f projector that was set by agreement with VASP.", "Holding 4f in the core leaves false steps in formation energy from one lanthanide to the next. The energy above the hull mostly cancels these steps. A frozen 4f shell overstates the lanthanides' contraction."], "values": {"formation_energy_eV_per_atom": -0.818, "energy_above_hull_meV_per_atom": 0, "band_gap_eV": 0.0, "states_at_fermi_level_per_eV_per_atom": 0.47, "unenhanced_sommerfeld_coefficient_mJ_per_K2_per_mol_of_atoms": 1.11, "density_g_per_cm3": 8.22, "volume_Å3_per_atom": 12.08, "magnetic_order_without_4f_moments": "none", "dimensions_of_bonding": 3, "is_polar": false, "nearest_neighbours_Å": {"Ni–P": 2.13, "Er–P": 2.83}, "neighbours": {"Er1": "6 P at 2.85 Å, 12 Ni (6 at 2.98, 3 at 3.04 and 3 at 3.19 Å) and 2 Er at 3.65 Å [ErP₆ trigonal prism; 3 more P at 3.70 Å]", "Er2": "6 P at 2.83 Å, 9 Ni (6 at 2.92 and 3 at 3.09 Å) and 2 Er at 3.65 Å [ErP₆ trigonal prism; 3 more P at 3.70 Å]", "Ni1 and Ni3": "4 P at 2.22 to 2.32 Å, 5 Ni at 2.47 to 2.80 Å and 3 Er at 2.92 to 3.19 Å [NiP₄ tetrahedron, angles 104 to 115°]", "Ni2": "4 P (1 at 2.13, 1 at 2.20 and 2 at 2.30 Å), 7 Ni at 2.47 to 2.68 Å and 1 Er at 3.04 Å [NiP₄ tetrahedron, angles 98 to 114°]", "Ni4": "5 P (1 at 2.27, 2 at 2.47 and 2 at 2.54 Å) and 9 Ni at 2.62 to 2.89 Å", "P1": "9 Ni (3 at 2.13 and 6 at 2.47 Å)", "P2": "7 Ni at 2.20 to 2.54 Å and 2 Er at 2.83 Å", "P3": "7 Ni at 2.23 to 2.32 Å and 2 Er at 2.85 Å"}, "lowest_mixture_of_other_formulas": [{"formula": "Er6Ni20P13", "space_group": "P-6", "share_of_atoms": 0.619, "formation_energy_eV_per_atom": -0.984, "structure_is_from": "the Materials Project"}, {"formula": "Ni2P", "space_group": "Fm-3m", "share_of_atoms": 0.381, "formation_energy_eV_per_atom": -0.524, "structure_is_from": "Alexandria"}], "energy_above_that_mixture_meV_per_atom": -10}, "structure": {"cell": {"a": 8.958, "c": 3.65}, "sites": [["Er", "1a", 0, 0, 0], ["Er", "1d", "1/3", "2/3", 0.5], ["Ni", "3j", 0.1005, 0.3952, 0], ["Ni", "3j", 0.3921, 0.2109, 0], ["Ni", "3k", 0.0481, 0.7649, 0.5], ["Ni", "3k", 0.5455, 0.1186, 0.5], ["P", "1e", "2/3", "1/3", 0], ["P", "3j", 0.0748, 0.6289, 0], ["P", "3k", 0.2616, 0.0388, 0.5]], "relaxed_in": "r²SCAN", "before_relaxation": {"source": "a calculated one from the Materials Project", "space_group": "P-6", "cell": {"a": 8.954, "c": 3.651}, "sites": [["Er", "1a", 0, 0, 0], ["Er", "1d", "1/3", "2/3", 0.5], ["Ni", "3j", 0.1014, 0.3954, 0], ["Ni", "3j", 0.3919, 0.21, 0], ["Ni", "3k", 0.0475, 0.7646, 0.5], ["Ni", "3k", 0.5456, 0.118, 0.5], ["P", "1e", "2/3", "1/3", 0], ["P", "3j", 0.0743, 0.6284, 0], ["P", "3k", 0.2613, 0.0382, 0.5]]}}, "notes_on_the_results": {"notes": ["Through its 6 P, each Er shares faces with 2 Er, edges with 12 Ni, and corners with 18 Ni. Through their 4 P, Ni1 and Ni3 each share edges with 3 Er and 5 Ni, and corners with 2 Er and 14 Ni (Ni–P–Ni 104 to 146°). Through its 4 P, Ni2 shares edges with 1 Er and 7 Ni, and corners with 4 Er and 12 Ni (Ni–P–Ni 105 to 146°). Through its 5 P, Ni4 shares edges with 1 Er and 11 Ni, and corners with 4 Er and 12 Ni (Ni–P–Ni 109 to 141°).", "The formation energy is relative to hcp Er (taken without spin, though weak 5d moments would lower that metal by about 20 meV per atom in r²SCAN with 4f frozen), ferromagnetic fcc Ni and black P (measured enthalpies usually start from red P or else from white P, which lies higher).", "The Ni₂P in the mixture lies 33 meV per atom below a measured form, which is in space group P-62m (COD 1537576).", "The relaxed crystal is itself among the listed phases, one from the Materials Project, and the Materials Project or the COD lists a sample in its space group.", "No lower state came from starting with parallel spins."]}, "run_times": {"relaxation_and_ground_state": ["The learned potential PET-OMat, first guess at the structure, which DFT may not use (21 atoms): 10 s on 4 vCPUs (AMD EPYC).", "Our DFT code, r²SCAN single point, 2 runs (21 atoms): 37 s (160 k-points, light settings) and 43 s (63 k-points, spin-polarised) on 4 vCPUs.", "Our DFT code, r²SCAN single point, 3 runs (21 atoms): from 15 s (160 k-points, spin-polarised, light settings) to 23 s (504 k-points) on 16 vCPUs (AMD EPYC), summing to 53 s.", "Our DFT code, r²SCAN relaxation (21 atoms, 250 k-points, 5 steps): 23 s on 16 vCPUs (AMD EPYC).", "Our DFT code, r²SCAN single point with band energies (21 atoms, 275 k-points, bands at 132 k-points): 35 s on 16 vCPUs (AMD EPYC).", "Together these used 36 vCPU-minutes."]}}